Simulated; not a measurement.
{"formula": "Ca3Pd2Zn2P4", "space_group": "P-3m1", "property": "Bader charges", "method": {"name": "r²SCAN, with Bader's analysis of the density", "program": "our DFT code", "known_error": "In our tests on over 100 crystals, our DFT code's and VASP's mean charges of an element differed by 0.01 e in the median, and by about 0.3 e at most, in perchlorates, where our DFT code's match a calculation with all the electrons."}, "notes": ["Sites are numbered by element in the order of the structure's list, and are given only where an element's atoms differ by 0.05 e or more.", "A Bader charge is not an oxidation state: in a salt it's usually smaller, and in an alloy it also counts how the atoms share the space.", "Our own script averages the atoms' charges, and gives any maximum of the density on a bond between two like atoms of a non-metal or metalloid to those atoms.", "Electrons between the atoms, as in an electride, count as an atom's unless the density has a maximum there."], "values": {"mean_charges_e": {"Ca": 1.45, "Pd": -0.58, "Zn": 0.63, "P": -1.11}, "charges_of_unlike_sites_e": {"P1": -1.36, "P2": -0.87}, "mean_basin_volumes_Å3": {"Ca": 13.5, "Pd": 22.1, "Zn": 14.2, "P": 25.4}}, "structure": {"cell": {"a": 4.046, "c": 15.158}, "sites": [["Ca", "1a", 0, 0, 0], ["Ca", "2c", 0, 0, 0.2757], ["Pd", "2d", "1/3", "2/3", 0.1373], ["Zn", "2d", "1/3", "2/3", 0.5598], ["P", "2d", "1/3", "2/3", 0.3943], ["P", "2d", "1/3", "2/3", 0.8602]], "relaxed_in": "r²SCAN", "starting_structure": "a calculated one, made by putting other elements into a structure from the Materials Project or the Crystallography Open Database and relaxing it with the learned potential PET-OMat"}, "ground_state": {"method": "r²SCAN", "program": "our DFT code", "energy_above_hull_meV_per_atom": 14, "magnetic_order": "none"}, "run_times": {"this_property": ["Our DFT code, r²SCAN single point with Bader charges (11 atoms, 576 k-points): 28 s on 4 vCPUs (AMD EPYC)."]}}